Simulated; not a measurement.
{"molecule": "NbEtCl4", "what": "How tetrachloro(ethyl)niobium ionises, takes up an electron and breaks into ions, in the gas", "formula": "C2H5Cl4Nb", "ligands": {"Et": "ethyl"}, "about": "Each species is calculated as one molecule in vacuum, in its lowest form found. Molecules are chosen to fill series, and some have never been made.", "series": ["The ions of MEtCl4, in the gas", "The ions of NbCl4X, in the gas", "Ions by the loss of Et from MEtCl4, in the gas", "Ions by the loss of X from NbCl4X, in the gas", "Ions by the loss of Cl from MEtCl4, in the gas", "Ions by the loss of Cl from NbCl4X, in the gas"], "method": {"program": "PySCF 2.15.1, with density fitting. Our own code converges most of its orbitals, by direct minimisation, moves the atoms, and does some of its sums in a faster order.", "structures": "Relaxed in ωB97X-D3(BJ) and def2-TZVP (def2-SVP on C and H past 12 atoms), with core potentials beyond Kr, and with diffuse s and p functions for an anion. Differences of its forces gave the harmonic vibrations. Hirshfeld's charges and spins rest on spherical, spin-restricted Hartree–Fock atoms in their ground configurations, with fractional fillings.", "search": "A neutral's shapes, conformers and spins were searched with the learned potential OrbMol-v2, and then with DFT. Each ion was relaxed in its likely spins, first in def2-SVP, from the neutral's structure, from forms that the potential proposed and, with up to 8 atoms, from stretched and bent ones. It's the lowest form that any start reached, even if its bonds changed. Other isomers weren't searched for, and may lie lower.", "energies": "Differences of single points on those structures, with all electrons and scalar relativity (X2C), in x2c-TZVPPall with diffuse s, p and d functions (on H, x2c-TZVPall with a diffuse s). Each electronic state is the lowest found in ωB97X-D3(BJ), and the other methods start from it. Open shells are unrestricted, and so is a singlet where that was found to lower it. The main method is ωB97M-V, whose VV10 term is added after convergence, and B2GP-PLYP is a double hybrid. Each species has the spin that is lowest in ωB97M-V, unless all three other functionals put another lower. PBE0, and r²SCAN more so, tend to spread a hole or an extra electron too widely, which makes such ions too stable. An anion counts only if it holds its electron, in ωB97M-V and at its own structure, since the energy of one that doesn't depends on the basis.", "CCSD(T)": "On BHandHLYP's determinant of the same state, in x2c-QZVPPall with diffuse s to f functions (on H, x2c-TZVPPall with diffuse s and p). The empty orbitals are cut to the natural ones with fillings over about 10⁻⁴, and MP2 adds the rest. The valence is correlated, with the outer core of groups 1 to 12 and the filled d shell of groups 13 and 14. It isn't extrapolated to a complete basis.", "shared_terms": "Every method's value includes the same spin–orbit shift, from two-component X2C with Boettger's screening, in a split-valence basis, with 30% exact and 70% non-collinear Slater exchange, whose spin part is scaled where a transition metal's spin would otherwise change. In tests that scaling itself lowered a state by up to 0.14 eV (2% of an ionisation energy), and which states had it isn't recorded. The shift can also miss much of a degenerate level's lowering, which matters most in small radicals of heavy metals. Adiabatic values and thresholds are for 0 K, with the same unscaled zero-point energies. Vertical ones have none. An affinity is positive where the anion lies below the neutral.", "neutrals_whose_search_was_refined_in_PBE0-D3(BJ)_in_dft": ["NbEtCl4", "NbCl4", "C2H5"]}, "checks_against_measurements": ["On 24 measured vertical ionisation energies of transition metals' compounds (d⁰ and d¹⁰ halides and oxides, metallocenes and two carbonyls), ωB97M-V is off by a mean of 0.22 eV (2.3%), which passes the limit of 5% that was set beforehand, as do its trends. It had no case like this one, so this counts as unchecked.", "On 23 measured adiabatic ionisation energies of transition metals' compounds (small oxides, carbonyls, Cp compounds and three monofluorides), ωB97M-V is off by a mean of 0.22 eV (2.9%), which passes the limit of 5% that was set beforehand, as do its trends. It had no case like this one, so this counts as unchecked.", "On 36 measured adiabatic electron affinities of transition metals' compounds (mostly oxides and carbonyls, with only two halides), ωB97M-V is off by a mean of 0.20 eV (9.8%), which passes the limit of 12% that was set beforehand, as do its trends. It had no case like this one, so this counts as unchecked.", "On 14 measured vertical detachment energies (two thirds of them of metal halides' closed-shell anions), ωB97M-V is off by a mean of 0.13 eV (2.7%), but that is too few to judge. It gave no value for 1 more. Its mean signed error is -2.0%, and its largest is 0.22 eV. Its differences between related molecules are 17% off, and 5 of the 5 that are clearly not zero have the right sign. The other methods' mean errors are PBE0-D3(BJ) 11.1% on 14, r²SCAN-D4 15.0% on 14, B2GP-PLYP-D3(BJ) 5.4% on 14, CCSD(T) 1.2% on 14.", "On 16 measured thresholds of dissociative ionisation (of halomethanes, three hydrides and three carbonyls), ωB97M-V is off by a mean of 0.25 eV (2.1%), which passes the limit of 3% that was set beforehand, as do its trends. It had no case like this one, so this counts as unchecked.", "Vertical affinities and the other thresholds have no check of their own."], "check_of_the_search": "120 of these molecules, of up to 25 atoms, were drawn at random and calculated again from other starts, with twice the search. Of 63 main-group ones, 59 kept their ionisation energies and adiabatic affinity within 0.05 eV (about 0.5% of an ionisation energy), and in 1 a value changed by over 0.2 eV or only one search found the ion. Of 57 with a transition metal, 54 kept their ionisation energies and adiabatic affinity within 0.05 eV (about 0.5% of an ionisation energy), and in none a value changed by over 0.2 eV or only one search found the ion.", "check_in_a_second_code": "Psi4 1.11 repeated ωB97M-V's single points for 56 small molecules drawn at random, from its own first guess and with no search for the electronic state. Of 99 adiabatic ionisation energies and affinities, 88 agree within 0.02 eV (about 0.2% of an ionisation energy, or 1% of an affinity), and 9 differ by over 0.1 eV. In 8 of those Psi4's total energies are the higher, as they would be if it stopped in a higher state. The median difference is 0.3 meV. ", "doubts": ["Some of these results are doubtful; see the notes after them."], "ionisation": {"vertical_ionisation_energy": {"eV": {"ωB97M-V": 10.16, "PBE0-D3(BJ)": 9.88, "r²SCAN-D4": 9.66, "B2GP-PLYP-D3(BJ)": 9.98, "CCSD(T)": 10.11}, "agreement": "They agree on its sign, and span 0.50 eV (5% of ωB97M-V's).", "of_which_eV": {"spin–orbit": 0.0}}, "adiabatic_ionisation_energy": {"eV": {"ωB97M-V": 8.73, "PBE0-D3(BJ)": 8.57, "r²SCAN-D4": 8.43, "B2GP-PLYP-D3(BJ)": 8.61, "CCSD(T)": 8.76}, "agreement": "They agree on its sign, and span 0.33 eV (4% of ωB97M-V's).", "of_which_eV": {"zero-point": -0.05, "spin–orbit": 0.0}}, "the_ion's_relaxation_from_the_neutral's_structure_in_ωB97M-V_eV": -1.38, "the_orbital_that_is_emptied_in_ωB97M-V": {"percent_on": {"C 2p": 45, "Cl 3p": 22, "Nb 4d": 20, "H 1s": 9}, "rms_radius_Å": 2.0, "without_that_electron_it_is_a": "doublet"}}, "attachment": {"vertical_electron_affinity": {"eV": {"ωB97M-V": 2.47, "PBE0-D3(BJ)": 2.3, "r²SCAN-D4": 2.08, "B2GP-PLYP-D3(BJ)": 2.21, "CCSD(T)": 2.32}, "agreement": "They agree on its sign, and span 0.39 eV (16% of ωB97M-V's).", "of_which_eV": {"spin–orbit": 0.02}}, "adiabatic_electron_affinity": {"eV": {"ωB97M-V": 2.9, "PBE0-D3(BJ)": 2.66, "r²SCAN-D4": 2.51, "B2GP-PLYP-D3(BJ)": 2.6, "CCSD(T)": 2.73}, "agreement": "They agree on its sign, and span 0.39 eV (13% of ωB97M-V's).", "of_which_eV": {"zero-point": 0.05, "spin–orbit": 0.01}}, "anion's_vertical_detachment_energy": {"eV": {"ωB97M-V": 3.13, "PBE0-D3(BJ)": 2.92, "r²SCAN-D4": 2.67, "B2GP-PLYP-D3(BJ)": 2.83, "CCSD(T)": 2.96}, "agreement": "They agree on its sign, and span 0.46 eV (15% of ωB97M-V's).", "of_which_eV": {"spin–orbit": 0.01}}, "the_ion's_relaxation_from_the_neutral's_structure_in_ωB97M-V_eV": -0.39, "the_extra_electron's_orbital_in_the_relaxed_anion_in_ωB97M-V": {"percent_on": {"Nb 4d": 72, "Cl 3p": 21, "beyond the free atoms' filled and partly filled shells": 6}, "rms_radius_Å": 1.6, "without_that_electron_it_is_a": "singlet"}}, "breaking": {"a_threshold_is": "The least energy that an electron has to bring, for two parts at rest in their lowest forms. An ion can appear later than that, since no barrier or rate of breaking is calculated, and attachment happens only at the molecule's resonances, which aren't calculated either. A negative threshold means that the step gives out energy. To break a bond into neutrals or an ion pair, an electron usually has to excite the molecule first, which can take several eV more than the energy given. Only the breaks that are listed were calculated, and another, such as one within a ligand or the loss of H2 or HX, may need less.", "breaks": [{"parts": [{"species": "NbCl4", "name": "niobium tetrachloride", "spins": {"NbCl4": "doublet", "NbCl4⁺": "singlet", "NbCl4⁻": "triplet"}, "in_ωB97M-V_eV": {"adiabatic ionisation energy": 7.92, "adiabatic electron affinity": 2.69}}, {"species": "C2H5", "name": "ethyl radical", "spins": {"C2H5": "doublet", "C2H5⁺": "singlet", "C2H5⁻": "singlet"}, "in_ωB97M-V_eV": {"adiabatic ionisation energy": 7.99, "adiabatic electron affinity": -0.24}}], "thresholds": [{"bond dissociation energy at 0 K": "NbEtCl4 → NbCl4 + C2H5", "eV": {"ωB97M-V": 1.47, "PBE0-D3(BJ)": 1.5, "r²SCAN-D4": 1.51, "B2GP-PLYP-D3(BJ)": 1.67, "CCSD(T)": 1.65}, "agreement": "They agree on its sign, and span 0.20 eV (14% of ωB97M-V's).", "of_which_eV": {"zero-point": -0.18, "spin–orbit": 0.0}}, {"dissociative ionisation": "e⁻ + NbEtCl4 → NbCl4⁺ + C2H5 + 2 e⁻", "eV": {"ωB97M-V": 9.39, "PBE0-D3(BJ)": 9.28, "r²SCAN-D4": 9.1, "B2GP-PLYP-D3(BJ)": 9.29, "CCSD(T)": 9.38}, "agreement": "They agree on its sign, and span 0.29 eV (3% of ωB97M-V's).", "of_which_eV": {"zero-point": -0.15, "spin–orbit": 0.0}, "dissociation_energy_of_NbEtCl4⁺_into_these_in_ωB97M-V_eV": 0.66}, {"dissociative ionisation": "e⁻ + NbEtCl4 → NbCl4 + C2H5⁺ + 2 e⁻", "eV": {"ωB97M-V": 9.47, "PBE0-D3(BJ)": 9.67, "r²SCAN-D4": 9.8, "B2GP-PLYP-D3(BJ)": 9.76, "CCSD(T)": 9.73}, "agreement": "They agree on its sign, and span 0.33 eV (3% of ωB97M-V's).", "of_which_eV": {"zero-point": -0.14, "spin–orbit": 0.0}, "dissociation_energy_of_NbEtCl4⁺_into_these_in_ωB97M-V_eV": 0.74}, {"dissociative attachment": "e⁻ + NbEtCl4 → NbCl4⁻ + C2H5", "eV": {"ωB97M-V": -1.22, "PBE0-D3(BJ)": -1.04, "r²SCAN-D4": -0.91, "B2GP-PLYP-D3(BJ)": -0.83, "CCSD(T)": -0.93}, "agreement": "They agree on its sign, and span 0.39 eV (32% of ωB97M-V's).", "of_which_eV": {"zero-point": -0.2, "spin–orbit": 0.0}, "dissociation_energy_of_NbEtCl4⁻_into_these_in_ωB97M-V_eV": 1.67}, {"dissociative attachment": "e⁻ + NbEtCl4 → NbCl4 + C2H5⁻", "eV": {"ωB97M-V": 1.71, "PBE0-D3(BJ)": 1.89, "r²SCAN-D4": 1.95, "B2GP-PLYP-D3(BJ)": 2.01, "CCSD(T)": 1.87}, "agreement": "They agree on its sign, and span 0.30 eV (18% of ωB97M-V's).", "of_which_eV": {"zero-point": -0.22, "spin–orbit": 0.0}, "dissociation_energy_of_NbEtCl4⁻_into_these_in_ωB97M-V_eV": 4.61}, {"ion pair": "e⁻ + NbEtCl4 → NbCl4⁻ + C2H5⁺ + e⁻", "eV": {"ωB97M-V": 6.77, "PBE0-D3(BJ)": 7.12, "r²SCAN-D4": 7.38, "B2GP-PLYP-D3(BJ)": 7.26, "CCSD(T)": 7.16}, "agreement": "They agree on its sign, and span 0.61 eV (9% of ωB97M-V's).", "of_which_eV": {"zero-point": -0.17, "spin–orbit": 0.0}}]}, {"parts": [{"species": "NbEtCl3", "name": "trichloro(ethyl)niobium", "spins": {"NbEtCl3": "doublet", "NbEtCl3⁺": "singlet", "NbEtCl3⁻": "triplet"}, "in_ωB97M-V_eV": {"adiabatic ionisation energy": 7.34, "adiabatic electron affinity": 2.12}}, {"species": "Cl", "name": "chlorine atom", "spins": {"Cl": "doublet", "Cl⁺": "triplet", "Cl⁻": "singlet"}, "in_ωB97M-V_eV": {"adiabatic ionisation energy": 12.99, "adiabatic electron affinity": 3.59}}], "thresholds": [{"bond dissociation energy at 0 K": "NbEtCl4 → NbEtCl3 + Cl", "eV": {"ωB97M-V": 3.07, "PBE0-D3(BJ)": 3.17, "r²SCAN-D4": 3.37, "B2GP-PLYP-D3(BJ)": 3.29, "CCSD(T)": 3.21}, "agreement": "They agree on its sign, and span 0.30 eV (10% of ωB97M-V's).", "of_which_eV": {"zero-point": -0.11, "spin–orbit": -0.04}}, {"dissociative ionisation": "e⁻ + NbEtCl4 → NbEtCl3⁺ + Cl + 2 e⁻", "eV": {"ωB97M-V": 10.41, "PBE0-D3(BJ)": 10.39, "r²SCAN-D4": 10.44, "B2GP-PLYP-D3(BJ)": 10.42, "CCSD(T)": 10.44}, "agreement": "They agree on its sign, and span 0.05 eV (0% of ωB97M-V's).", "of_which_eV": {"zero-point": -0.07, "spin–orbit": -0.04}, "dissociation_energy_of_NbEtCl4⁺_into_these_in_ωB97M-V_eV": 1.68}, {"dissociative ionisation": "e⁻ + NbEtCl4 → NbEtCl3 + Cl⁺ + 2 e⁻", "eV": {"ωB97M-V": 16.05, "PBE0-D3(BJ)": 16.15, "r²SCAN-D4": 16.4, "B2GP-PLYP-D3(BJ)": 16.18, "CCSD(T)": 16.11}, "agreement": "They agree on its sign, and span 0.35 eV (2% of ωB97M-V's).", "of_which_eV": {"zero-point": -0.11, "spin–orbit": -0.01}, "dissociation_energy_of_NbEtCl4⁺_into_these_in_ωB97M-V_eV": 7.32}, {"dissociative attachment": "e⁻ + NbEtCl4 → NbEtCl3⁻ + Cl", "eV": {"ωB97M-V": 0.95, "PBE0-D3(BJ)": 1.17, "r²SCAN-D4": 1.46, "B2GP-PLYP-D3(BJ)": 1.34, "CCSD(T)": 1.18}, "agreement": "They agree on its sign, and span 0.51 eV (54% of ωB97M-V's).", "of_which_eV": {"zero-point": -0.13, "spin–orbit": -0.04}, "dissociation_energy_of_NbEtCl4⁻_into_these_in_ωB97M-V_eV": 3.85}, {"dissociative attachment": "e⁻ + NbEtCl4 → NbEtCl3 + Cl⁻", "eV": {"ωB97M-V": -0.52, "PBE0-D3(BJ)": -0.35, "r²SCAN-D4": -0.2, "B2GP-PLYP-D3(BJ)": -0.22, "CCSD(T)": -0.32}, "agreement": "They agree on its sign, and span 0.32 eV (62% of ωB97M-V's).", "of_which_eV": {"zero-point": -0.11, "spin–orbit": 0.0}, "dissociation_energy_of_NbEtCl4⁻_into_these_in_ωB97M-V_eV": 2.38}, {"ion pair": "e⁻ + NbEtCl4 → NbEtCl3⁺ + Cl⁻ + e⁻", "eV": {"ωB97M-V": 6.83, "PBE0-D3(BJ)": 6.87, "r²SCAN-D4": 6.87, "B2GP-PLYP-D3(BJ)": 6.91, "CCSD(T)": 6.92}, "agreement": "They agree on its sign, and span 0.09 eV (1% of ωB97M-V's).", "of_which_eV": {"zero-point": -0.07, "spin–orbit": 0.0}}]}], "notes": ["In ωB97M-V the lowest dissociative ionisation here is e⁻ + NbEtCl4 → NbCl4⁺ + C2H5 + 2 e⁻, at 9.39 eV. It's the lowest in the other methods too.", "In ωB97M-V the lowest dissociative attachment here is e⁻ + NbEtCl4 → NbCl4⁻ + C2H5, at -1.22 eV. It's the lowest in the other methods too."]}, "structures": [{"species": "NbEtCl4", "spin": "singlet", "in_ωB97X-D3(BJ)": {"parts": [{"part": "Nb", "count": 1, "Hirshfeld_charge_e": 0.75}, {"part": "Et", "count": 1, "distances_Å": {"Nb–C": 2.139}, "Hirshfeld_charge_e": -0.09}, {"part": "Cl", "count": 1, "distances_Å": {"Nb–Cl": 2.254}, "Hirshfeld_charge_e": -0.14}, {"part": "Cl", "count": 2, "distances_Å": {"Nb–Cl": 2.309}, "Hirshfeld_charge_e": -0.18}, {"part": "Cl", "count": 1, "distances_Å": {"Nb–Cl": 2.274}, "Hirshfeld_charge_e": -0.16}], "angles_degrees": {"C–Nb–Cl": [84, 118, 120], "Cl–Nb–Cl": [92, 94, 122, 167]}, "zero_point_energy_eV": 1.94, "atoms_Å": "Nb 0.000 0.000 0.000; C -1.156 0.054 -2.682; C 0.193 -0.374 -2.097; H -1.981 -0.532 -2.270; H -1.157 -0.099 -3.765; H -1.359 1.113 -2.502; H 1.013 0.219 -2.499; H 0.387 -1.432 -2.264; Cl 1.760 -0.471 1.327; Cl 0.761 2.106 -0.564; Cl -1.933 0.849 0.846; Cl -0.839 -2.151 0.051"}}, {"species": "NbEtCl4⁺", "spin": "doublet", "⟨S²⟩_in_ωB97M-V": 0.75, "starts_relaxed": {"by the learned potential": 23, "by DFT": 2}, "in_ωB97X-D3(BJ)": {"parts": [{"part": "Nb", "count": 1, "Hirshfeld_charge_e": 0.81, "Hirshfeld_spin": 0.13}, {"part": "Et", "count": 1, "distances_Å": {"Nb–C": 2.735}, "Hirshfeld_charge_e": 0.19, "Hirshfeld_spin": 0.74}, {"part": "Cl", "count": 4, "distances_Å": {"Nb–Cl": 2.211}, "Hirshfeld_charge_e": 0.0, "Hirshfeld_spin": 0.03}], "angles_degrees": {"C–Nb–Cl": [79, 179], "Cl–Nb–Cl": [100, 101, 116, 117]}, "zero_point_energy_eV": 1.888, "atoms_Å": "Nb 0.000 0.000 0.000; C 0.442 -0.316 -3.536; C 0.999 -0.993 -2.344; H -0.637 -0.443 -3.634; H 0.895 -0.797 -4.419; H 0.706 0.741 -3.588; H 2.021 -0.769 -2.049; H 0.651 -1.997 -2.107; Cl 0.923 1.817 -0.857; Cl -1.854 -0.741 -0.949; Cl -0.813 0.818 1.880; Cl 1.386 -1.536 0.769"}}, {"species": "NbEtCl4⁻", "spin": "doublet", "⟨S²⟩_in_ωB97M-V": 0.75, "starts_relaxed": {"by the learned potential": 23, "by DFT": 3}, "in_ωB97X-D3(BJ)": {"parts": [{"part": "Nb", "count": 1, "Hirshfeld_charge_e": 0.57, "Hirshfeld_spin": 0.82}, {"part": "Et", "count": 1, "distances_Å": {"Nb–C": 2.135}, "Hirshfeld_charge_e": -0.25, "Hirshfeld_spin": 0.02}, {"part": "Cl", "count": 1, "distances_Å": {"Nb–Cl": 2.344}, "Hirshfeld_charge_e": -0.29, "Hirshfeld_spin": 0.0}, {"part": "Cl", "count": 2, "distances_Å": {"Nb–Cl": 2.417}, "Hirshfeld_charge_e": -0.36, "Hirshfeld_spin": 0.06}, {"part": "Cl", "count": 1, "distances_Å": {"Nb–Cl": 2.341}, "Hirshfeld_charge_e": -0.31, "Hirshfeld_spin": 0.05}], "angles_degrees": {"C–Nb–Cl": [87, 88, 111, 120], "Cl–Nb–Cl": [91, 128, 175]}, "zero_point_energy_eV": 1.891, "atoms_Å": "Nb 0.000 0.000 0.000; C -1.642 -0.212 -2.338; C -0.143 0.034 -2.130; H -1.948 -1.174 -1.916; H -1.905 -0.224 -3.402; H -2.242 0.571 -1.864; H 0.159 1.002 -2.534; H 0.454 -0.763 -2.581; Cl -1.912 -0.347 1.312; Cl 0.392 -2.379 -0.165; Cl 2.205 0.343 0.708; Cl -0.394 2.384 -0.042"}}], "notes_on_the_results": {"doubts": ["ωB97M-V is 0.39 eV from CCSD(T) for e⁻ + NbEtCl4 → NbCl4⁻ + C2H5⁺ + e⁻, so the main value is unsure.", "CCSD(T) is unsure, since its triples move it by 0.64 eV for e⁻ + NbEtCl4 → NbCl4⁻ + C2H5 (and over 0.6 eV for 2 more thresholds)."]}, "run_times": ["ωB97X-D3(BJ) relaxations of a neutral species, with its vibrations, and its single points in four functionals and with spin–orbit coupling, and its ions at that structure, its Hartree–Fock orbitals and its dipole in small fields, in PySCF, 3 runs (5 to 12 atoms): 630 to 1,482 s each on 8 vCPUs (AMD EPYC, Intel Xeon).", "CCSD(T) in a quadruple-zeta basis, in PySCF, 12 runs (11 to 12 atoms): 663 to 14,013 s each on 32 vCPUs (AMD EPYC, Intel Xeon).", "search over the ions' shapes, conformers and spins, with the learned potential OrbMol-v2, 4 runs (5 to 12 atoms): 20 to 55 s each on 4 vCPUs (AMD EPYC).", "ωB97X-D3(BJ) relaxations of a cation, with its vibrations, and its single points in four functionals and with spin–orbit coupling, in PySCF, 3 runs (5 to 12 atoms): 437 to 2,003 s each on 8 vCPUs (AMD EPYC).", "ωB97X-D3(BJ) relaxations of an anion, with its vibrations, and its single points in four functionals and with spin–orbit coupling, in PySCF, 3 runs (5 to 12 atoms): 1,121 to 3,718 s each on 8 vCPUs (AMD EPYC).", "CCSD(T) in a quadruple-zeta basis, in PySCF, 6 runs (5 atoms): 268 to 3,658 s each on 16 vCPUs (AMD EPYC, Intel Xeon).", "ωB97X-D3(BJ) relaxations of a neutral species, with its vibrations, and its single points in four functionals and with spin–orbit coupling, and its ions at that structure, its Hartree–Fock orbitals and its dipole in small fields, in PySCF, 2 runs (1 to 7 atoms): 20 to 108 s each on 4 vCPUs (AMD EPYC).", "CCSD(T) in a quadruple-zeta basis, in PySCF, 6 runs (1 to 7 atoms): 6 to 39 s each on 4 vCPUs (AMD EPYC).", "ωB97X-D3(BJ) relaxations of a cation, with its vibrations, and its single points in four functionals and with spin–orbit coupling, in PySCF, 2 runs (1 to 7 atoms): 14 to 83 s each on 4 vCPUs (AMD EPYC).", "ωB97X-D3(BJ) relaxations of an anion, with its vibrations, and its single points in four functionals and with spin–orbit coupling, in PySCF, 2 runs (1 to 7 atoms): 13 to 101 s each on 4 vCPUs (AMD EPYC, Intel Xeon).", "search over shapes, conformers and spins, with the learned potential OrbMol-v2 (11 atoms): 14 s on 4 vCPUs (AMD EPYC)."]}